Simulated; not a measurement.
{"formula": "Li2ZnI3Br", "space_group": "Pmn2_1", "property": "Bader charges", "method": {"name": "r²SCAN+rVV10, with Bader's analysis of the density", "program": "our DFT code", "known_error": "In our tests on over 100 crystals, our DFT code's and VASP's mean charges of an element differed by 0.01 e in the median, and by about 0.3 e at most, in perchlorates, where our DFT code's match a calculation with all the electrons."}, "notes": ["A Bader charge is not an oxidation state: in a salt it's usually smaller, and in an alloy it also counts how the atoms share the space.", "Our own script averages the atoms' charges, and gives any maximum of the density on a bond between two like atoms of a non-metal or metalloid to those atoms.", "The values leave out spin–orbit coupling.", "The remaining notes are on the crystal's structure and ground state.", "The gap of a halide in r²SCAN+rVV10 is typically 25 to 35% too narrow, by our tests.", "With spin–orbit coupling a gap in r²SCAN+rVV10 is usually too narrow, so it needn't be nearer the real one than the gap without."], "structure": {"cell": {"a": 8.671, "b": 7.477, "c": 6.968}, "sites": [["Li", "4b", 0.2386, 0.1852, 0], ["Zn", "2a", 0, 0.3216, 0.4816], ["I", "2a", 0, 0.6439, 0.6251], ["I", "4b", 0.2529, 0.1717, 0.604], ["Br", "2a", 0, 0.3305, 0.1309]], "relaxed_in": "r²SCAN+rVV10", "starting_structure": "a calculated one, made by putting other elements into a structure from the Materials Project or the Crystallography Open Database and relaxing it with the learned potential PET-OMat"}, "values": {"mean_charges_e": {"Li": 0.89, "Zn": 0.88, "I": -0.64, "Br": -0.73}, "mean_basin_volumes_Å3": {"Li": 4.0, "Zn": 15.1, "I": 53.0, "Br": 42.9}}, "ground_state": {"method": "r²SCAN+rVV10", "program": "our DFT code", "energy_above_hull_meV_per_atom": 28, "magnetic_order": "none"}, "run_times": {"this_property": ["Our DFT code, r²SCAN+rVV10 single point with Bader charges (14 atoms, 96 k-points): 1.7 min on 4 vCPUs (Intel Xeon)."]}}